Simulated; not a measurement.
{"formula": "K3NaBr4", "space_group": "Cmmm", "property": "relaxed structure and formation energy", "method": {"name": "r²SCAN+rVV10", "program": "dft"}, "notes": ["A learned potential took the relaxation's first steps, and DFT finished it. No distortion of lower symmetry was looked for, except any that an order of spins or orbitals brings, so the crystal may be unstable against one.", "The hull is built from a list of measured and predicted phases of these elements, in the same method. Most of those were relaxed by a learned potential and then loosely by DFT, which in a few left the potential's cell as it was.", "A label such as K1 counts that element's sites, in the structure's order.", "The formation energy is relative to bcc K, bcc Na and solid Br₂.", "Our list of phases has no other structure of this formula, so none was compared.", "The gap of a halide in r²SCAN+rVV10 is typically 25 to 35% too narrow, by our tests."], "values": {"formation_energy_eV_per_atom": -1.918, "energy_above_hull_meV_per_atom": 17, "cohesive_energy_eV_per_atom": 3.15, "band_gap_eV": 4.92, "gap_is_direct": true, "least_direct_gap_eV": 4.92, "density_g_per_cm3": 2.93, "volume_Å3_per_atom": 32.63, "magnetic_order": "none", "dimensions_of_bonding": 3, "is_polar": false, "nearest_neighbours_Å": {"Na–Br": 3.07, "K–Br": 3.2}, "neighbours": {"K1": "6 Br (4 at 3.31 and 2 at 3.32 Å) [KBr₆ octahedron, angles 86 to 94°]", "K2": "6 Br at 3.20 Å [KBr₆ octahedron, angles 86 to 94°]", "Na": "6 Br (2 at 3.07 and 4 at 3.09 Å) [NaBr₆ octahedron, angles 86 to 94°]", "Br1": "2 Na at 3.09 Å and 4 K (2 at 3.20 and 2 at 3.31 Å)", "Br2": "1 Na at 3.07 Å and 5 K (4 at 3.20 and 1 at 3.32 Å)"}, "lowest_mixture_of_other_formulas": [{"formula": "KBr", "space_group": "Fm-3m", "share_of_atoms": 0.75, "formation_energy_eV_per_atom": -1.979, "structure_is_from": "the Materials Project"}, {"formula": "NaBr", "space_group": "Fm-3m", "share_of_atoms": 0.25, "formation_energy_eV_per_atom": -1.8, "structure_is_from": "the Materials Project"}], "energy_above_that_mixture_meV_per_atom": 17}, "structure": {"cell": {"a": 9.059, "b": 12.775, "c": 4.511}, "sites": [["K", "2a", 0, 0, 0], ["K", "4f", 0.25, 0.25, 0.5], ["Na", "2b", 0.5, 0, 0], ["Br", "4h", 0.2673, 0, 0.5], ["Br", "4i", 0, 0.2599, 0]], "relaxed_in": "r²SCAN+rVV10", "before_relaxation": {"source": "a calculated one from the Alexandria database", "space_group": "Cmmm", "cell": {"a": 9.255, "b": 13.061, "c": 4.615}, "sites": [["K", "2a", 0, 0, 0], ["K", "4f", 0.25, 0.25, 0.5], ["Na", "2b", 0.5, 0, 0], ["Br", "4h", 0.266, 0, 0.5], ["Br", "4i", 0, 0.2598, 0]]}}, "notes_on_the_results": {"notes": ["Through its 6 Br, Na shares edges with 2 Na. That count leaves out K.", "The relaxed crystal is itself among the listed phases, one from Alexandria.", "No moments survive from a start with parallel spins.", "The band gap is direct, at Γ."], "on_the_method": {"known_error": "On compounds with a large volume per atom in our tests, it missed measured formation enthalpies by 0.06 eV per atom and volumes by 1.7% on average. Its competing phases and elements may have used any of our builds. Put on one zero, their energies agreed within 0.13 meV per atom in nine of ten, but about one magnetic run in fifty ended in another state."}}, "run_times": {"relaxation_and_ground_state": ["The learned potential PET-MAD, first guess at the structure, which DFT may not use (8 atoms): 16 s on 4 vCPUs (AMD EPYC).", "r²SCAN+rVV10 single point, 2 runs (8 atoms): 6 s (32 k-points, spin-polarised) and 7 s (128 k-points) on 4 vCPUs (AMD EPYC).", "r²SCAN+rVV10 relaxation (8 atoms, 32 k-points, 4 steps): 7 s on 4 vCPUs (AMD EPYC).", "r²SCAN+rVV10 single point with band energies, 2 runs (8 atoms, 32 k-points): 6 s (bands at 4 k-points) and 9 s (bands at 63 k-points) on 4 vCPUs (AMD EPYC).", "Together these used 3.4 vCPU-minutes."]}}